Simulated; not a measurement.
{"formula": "RhCu5Au4", "space_group": "P4/mmm", "property": "orbital make-up of the electronic states", "method": {"name": "r²SCAN, with Löwdin's projections of the states", "program": "our DFT code", "known_error": "In our tests on 61 crystals, our DFT code and VASP agreed within 0.05 eV on a centre and 1 point on a share nine times in ten, but another choice of orbitals often changes a share by 10 to 60% of itself, and typically moves a centre by 0.1 eV, or by 0.3 for an early metal's d and 0.7 for a metal's p."}, "notes": ["Our DFT code projects the states on free atoms' orbitals, made orthogonal by Löwdin's method, and our own script averages over energy, so counts and shares are approximate.", "A shell's centre is the mean energy of the middle 80% of its filled states, over all its element's atoms, and its marks are the means around their 10% and 90% points. Its count includes its share of the bonds, so a formally empty shell has one too.", "Energies are from the Fermi level, and states are counted down to −12 eV. A shell may have gaps between its marks, so its centre is a mean and needn't be a level. Weight in a distant band can pull a mark far out, and the centre too.", "Densities of states are of both spins, and are converged to about 5%, except beside narrow peaks and in dips. Those at the Fermi level are averaged over about 0.1 eV, so beside a steep edge they take in its tail.", "The rest of the states lies in shells that aren't named, such as most elements' outer s, or in no orbital, as between the atoms. Most metals' empty p shells aren't projected on, so their neighbours' counts and shares take in part of that weight.", "These states are calculated without spin–orbit coupling, which would split Au 5d.", "The remaining notes are on the crystal's structure and ground state.", "The magnetic orders were compared without spin–orbit coupling, which is strong on Rh, and can change which is lowest.", "r²SCAN can give a metal moments that are too large, or that the real one lacks, and can choose the wrong order."], "caution": "The crystal's structure or ground state is in some doubt; see the notes after the results.", "structure": {"cell": {"a": 2.826, "c": 17.736}, "sites": [["Rh", "1a", 0, 0, 0], ["Cu", "1d", 0.5, 0.5, 0.5], ["Cu", "2h", 0.5, 0.5, 0.0916], ["Cu", "2h", 0.5, 0.5, 0.2953], ["Au", "2g", 0, 0, 0.1932], ["Au", "2g", 0, 0, 0.3978]], "relaxed_in": "r²SCAN", "starting_structure": "a calculated one from the Alexandria database"}, "values": {"filled_shells": {"Rh 4d": {"electrons_per_atom": 8.4, "centre_eV": -2.27, "lower_mark_eV": -4.5, "upper_mark_eV": -0.4}, "Cu 3d": {"electrons_per_atom": 9.8, "centre_eV": -2.54, "lower_mark_eV": -4.4, "upper_mark_eV": -1.6}, "Au 5d": {"electrons_per_atom": 9.7, "centre_eV": -4.9, "lower_mark_eV": -6.6, "upper_mark_eV": -2.3}}, "states_at_the_fermi_level_per_eV_per_atom": 0.46, "mean_states_per_eV_per_atom_in_ranges_from_the_fermi_level": {"−1.5 to 0 eV": 0.63, "−0.3 to 0 eV": 0.53, "0 to 0.3 eV": 0.41, "0 to 1.5 eV": 0.3}, "shares_at_the_fermi_level_percent": {"Rh 4d": 39, "Cu 3d": 19, "Au 5d": 8, "the rest": 34}, "states_at_the_fermi_level_per_eV_per_atom_of_its_element": {"Rh 4d": 1.8, "Cu 3d": 0.17, "Au 5d": 0.09}}, "ground_state": {"method": "r²SCAN", "program": "our DFT code", "energy_above_hull_meV_per_atom": 29, "magnetic_order": "antiferromagnetic", "kind_of_order_is_decided_in_this_method": false}, "notes_on_the_results": {"notes": ["Within 1.5 eV of the Fermi level the density of states, per eV and atom and averaged over about 0.1 eV, is highest (0.96) at the lower end of that range. Within 1.5 eV of the Fermi level it is lowest (0.24) at +1.40 eV.", "The remaining notes are on the crystal's structure and ground state.", "The magnetic order is undecided, since the lowest states are too close to rank with confidence."]}, "run_times": {"this_property": ["Our DFT code, r²SCAN single point with density of states (20 atoms, 507 k-points, 1,587-point k-mesh for the density of states, spin-polarised): 1.8 min on 16 vCPUs (AMD EPYC)."]}}